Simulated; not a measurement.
{"series": "Guests making the same hops into vacancies of amorphous WSi₂, in which only the guest changes", "guest": "Li", "host": "amorphous WSi₂", "what": "One Li atom on a site of W, hopping into a vacancy of that site's element beside it. A real glass needn't diffuse by vacancies, which can close up, above all when it's warm.", "method": "Plane-wave PAW DFT in our DFT code, in neutral cells at the host's own lattice, with a Gaussian smearing of 0.1 eV and no vibrational terms. r²SCAN relaxed the atoms to about 0.025 eV/Å, and ran climbing-image elastic bands to 0.06, at the one k-point (¼, ¼, ¼) and without the program's default test that a top has only one unstable direction. Its energies are single points with a search for lower electronic states, on a shifted 2×2×2 mesh, with a smooth cutoff centred on 510 eV, and are extrapolated to no smearing. PBEsol and RPBE have the same structures, scaled to the host's volume in that functional, with no relaxation or search of their own, so a very low barrier can come out negative. They start from r²SCAN's state, or for a foreign guest from V to Ni afresh, with a moment on it.", "search": "The learned potential PET-MAD-S 1.6 tried 24 random vacancies, each with up to three of its nearest like atoms. 23 stayed open at both ends of a hop with a barrier, and each took its easiest such hop. r²SCAN ran 12 of them for the host's own atom, and these are among those that it confirmed. So they aren't a fair sample of all its sites, and probably favour that atom over a guest. A guest starts from that atom's band. The potential also relaxed three bowed paths for it, and r²SCAN ran the lowest that went another way, if that was about as low. Other neighbours' hops, and the vacancy's way back round the guest, weren't tried.", "definitions": "The substitution energy is that of exchanging a host atom for the guest, with both elements as reservoirs. It and the binding count from any lower state to which the host relaxed once its atom was put back (host_settled_by_eV). A vacancy's formation energy is against its own element too. The binding is positive where the guest makes the vacancy cheaper to form. The barrier is the path's top over its start. The activation over the host's own atom is the guest's barrier, less that atom's on the same hop and less the binding. An element's reference is its crystal, relaxed in each functional: body-centred cubic Li; body-centred cubic W. A rate is (kT/h) exp(−barrier/kT), with that prefactor assumed, for a guest that is already at the start. It ignores the hop back, and so is no rate of diffusion. Neighbours lie within 0.45 Å of the sum of the two covalent radii. Charges and volumes are Bader's, and are null where the program warned of unstable basins at or beside the guest, and for Be, whose charges proved erratic. Moments are Hirshfeld's, and in a host that is otherwise no magnet a small one on the cell alone may be an artefact. atoms_near lists those within 3.6 Å of the guest, by their x, y and z from it in Å. band is at the one k-point, and gives each image's distance of the guest from its start in Å, and its energy in eV. Of the other bands, an unfinished one was usually stopped as too high, so its top is no saddle, and one to no well ends under 0.05 eV below its top. band's_warnings are the program's own codes. estimated_change_at_a_relaxed_volume_eV comes from the pressures and the bulk modulus, and isn't included in any value.", "lab_check": "This sort of host hasn't been checked. In metallic glasses, changes between guests in the main method's mean activation over the host's own atom missed those in measured activation energies of diffusion by 105% of their size.", "known_errors": "Sites differ, and one guest's barriers in one host scatter by a median 60% of their mean. A missed path leaves a barrier too high. Twice as many bowed paths from another seed moved 48 barriers by a mean of 0.000 eV (0.0% of their mean size). Going from the one k-point to the mesh moved 1309 barriers of voids and vacancies by a mean of 0.05 eV (5% of their mean size), and a 3×3×3 mesh then moved 16 voids' barriers by a mean of 0.02 eV (1% of their mean size). VASP's r²SCAN, on the same structures, differed from 23 barriers by a mean of 0.005 eV (0.5% of their mean size). The test of a top's order left 13 voids' barriers unchanged, 12 of them in metallic glasses. Three more, in trial cells of nitrides, gave no comparison, as the repeat found a lower start. No larger cell was tried.", "the_host": {"cells": "3 periodic cells with no surface, chosen from four or five for a low energy and no strong Bragg peak, though so small a cell can be partly ordered or demixed. Learned potentials quenched them from the melt (NEP89, under 1 GPa, at about 2 and 10 K/ps). The learned PET-MAD-S 1.6 annealed each briefly and kept whichever of 580 or more local disturbances, swaps of unlike atoms among them, lowered it, and r²SCAN relaxed it to about zero stress. Such a glass can still settle further, and a deposited film can be more porous, less pure or crystalline.", "atoms_in_a_cell": {"Si": 72, "W": 36}, "in_r²SCAN_without_spin": {"density_g_cm3": 9.02, "one_cell's_rough_bulk_modulus_GPa": 180, "states_at_the_Fermi_level_per_eV_and_atom": 0.32, "mean_Bader_charges_e": {"Si": -0.1, "W": 0.2}}}, "over_the_hops": {"on_W_sites": {"substitution_energy_eV": {"count": 4, "mean": {"r²SCAN": 0.74, "PBEsol": 0.75, "RPBE": 0.65}, "r²SCAN's_range": [0.02, 1.82], "r²SCAN's_standard_error": 0.43, "methods'_agreement_beyond_0.05_eV": {"on_each_member's_sign": {"agree": 2, "disagree": 0, "too_close_to_tell": 2}, "on_each_pair's_order": {"agree": 5, "disagree": 0, "too_close_to_tell": 1}}}, "activation_over_the_host's_own_atom_eV": {"count": 3, "mean": {"r²SCAN": -2.2, "PBEsol": -2.0, "RPBE": -1.96}, "r²SCAN's_range": [-2.77], "r²SCAN's_standard_error": 0.47, "methods'_agreement_beyond_0.05_eV": {"on_each_member's_sign": {"agree": 3, "disagree": 0}, "on_each_pair's_order": {"agree": 3, "disagree": 0}}}}}, "hops": [{"hop": 1, "cell": 1, "between_sites_of": "W", "substitution_energy_eV": {"r²SCAN": 1.82, "PBEsol": 1.68, "RPBE": 1.6}, "activation_over_the_host's_own_atom_eV": {"r²SCAN": -2.58, "PBEsol": -2.26, "RPBE": -2.24}, "barrier_of_the_host's_own_atom_eV": {"r²SCAN": 3.1, "PBEsol": 2.87, "RPBE": 2.85}, "vacancy's_formation_energy_with_no_guest_eV": {"PBEsol": 0.67, "RPBE": 0.39}, "in_r²SCAN": {"with_no_vacancy": {"distance_from_the_site_Å": 0.1, "neighbours": {"Si": {"count": 8, "shortest_Å": 2.48, "mean_Å": 2.57}, "W": {"count": 2, "shortest_Å": 2.81, "mean_Å": 3.07}}, "charge_e": 0.83, "volume_Å³": 2.9, "moment_μB": 0.0}, "at_the_start": {"neighbours": {"Si": {"count": 8, "shortest_Å": 2.52, "mean_Å": 2.61}}, "charge_e": 0.84, "volume_Å³": 3.1, "moment_μB": 0.0, "atoms_near": "Si -0.50 0.44 -2.43; Si 1.97 0.87 1.36; Si 0.93 -2.13 1.16; Si -0.72 -2.37 -0.80; Si -1.38 1.60 1.56; Si 0.60 2.24 -1.25; Si -2.45 0.57 -0.86; Si -1.56 -1.13 1.87; Si 2.46 0.70 -1.52; W -3.15 -1.69 0.08"}, "at_the_top": {"neighbours": {"Si": {"count": 8, "shortest_Å": 2.51, "mean_Å": 2.58}}, "charge_e": 0.84, "volume_Å³": 3.1, "moment_μB": 0.0}, "moving_most_across_the_top": "Si, 2.5 Å from the guest", "at_the_end": {"neighbours": {"Si": {"count": 6, "shortest_Å": 2.56, "mean_Å": 2.68}, "W": {"count": 2, "shortest_Å": 2.99, "mean_Å": 3.13}}, "charge_e": 0.87, "volume_Å³": 3.5, "moment_μB": 0.0}, "jump_Å": 2.39, "neighbours_left_behind": 7, "other_atoms_that_moved_over_1_Å": ["Si 2.0", "Si 1.3", "Si 1.1", "Si 1.0"], "band": [[0.0, 0.0], [0.0, 0.05], [0.1, 0.12], [0.2, 0.21], [0.1, 0.3], [0.3, 0.01], [0.6, -0.4], [1.8, -0.58], [1.9, -0.53], [2.1, -0.16], [2.4, -0.53]], "band's_warnings": ["neb_end_point"], "moved_with_spin": false, "rise_in_the_cell's_pressure_from_start_to_top_GPa": -0.06, "estimated_change_at_a_relaxed_volume_eV": {"barrier": 0.0}}}, {"hop": 2, "cell": 1, "between_sites_of": "W", "substitution_energy_eV": {"r²SCAN": 0.02, "PBEsol": 0.01, "RPBE": -0.03}, "activation_over_the_host's_own_atom_eV": {"PBEsol": -1.15, "RPBE": -1.12}, "barrier_of_the_host's_own_atom_eV": {"r²SCAN": 2.32, "PBEsol": 2.43, "RPBE": 2.23}, "vacancy's_formation_energy_with_no_guest_eV": {"r²SCAN": 2.34, "PBEsol": 2.19, "RPBE": 1.98}, "in_r²SCAN": {"with_no_vacancy": {"distance_from_the_site_Å": 0.1, "neighbours": {"Si": {"count": 7, "shortest_Å": 2.42, "mean_Å": 2.59}, "W": {"count": 5, "shortest_Å": 2.67, "mean_Å": 2.9}}, "charge_e": 0.84, "volume_Å³": 2.8, "moment_μB": 0.0}, "at_the_start": {"neighbours": {"Si": {"count": 6, "shortest_Å": 2.45, "mean_Å": 2.54}, "W": {"count": 4, "shortest_Å": 2.63, "mean_Å": 2.83}}, "charge_e": 0.83, "volume_Å³": 2.8, "moment_μB": 0.0}, "at_the_top": {"neighbours": {"Si": {"count": 4, "shortest_Å": 2.27, "mean_Å": 2.34}, "W": {"count": 3, "shortest_Å": 2.9, "mean_Å": 3.09}}, "charge_e": 0.84, "volume_Å³": 3.2, "moment_μB": 0.0, "atoms_near": "Si 0.58 -0.14 2.19; Si 1.77 -0.03 -1.52; Si -0.69 0.82 -2.11; Si -2.33 0.04 0.46; W 2.77 -0.20 0.83; W -1.46 1.47 2.33; Si -2.38 -1.68 -1.20; W -2.22 2.27 -0.62; Si -0.12 -2.81 1.69; Si -0.04 3.16 -1.52; W 1.62 2.22 2.26"}, "moving_most_across_the_top": "the guest", "at_the_end": {"neighbours": {"Si": {"count": 8, "shortest_Å": 2.42, "mean_Å": 2.67}, "W": {"count": 1, "shortest_Å": 3.19, "mean_Å": 3.19}}, "charge_e": 0.85, "volume_Å³": 3.1, "moment_μB": 0.0}, "jump_Å": 3.02, "neighbours_left_behind": 6, "other_atoms_that_moved_over_1_Å": [], "band": [[0.0, 0.0], [0.0, 0.01], [0.0, -0.03], [0.2, 0.04], [0.6, 0.37], [0.9, 0.7], [1.4, 0.93], [2.0, 0.62], [2.6, 0.05], [2.9, -0.25], [3.0, -0.34]], "band's_warnings": ["neb_end_point"], "moved_with_spin": false, "rise_in_the_cell's_pressure_from_start_to_top_GPa": 0.55, "estimated_change_at_a_relaxed_volume_eV": {"barrier": 0.02}}}, {"hop": 3, "cell": 2, "between_sites_of": "W", "no_barrier": "From both sites the guest relaxed to within 1 Å of one place, so it makes no hop between them.", "substitution_energy_eV": {"r²SCAN": 0.05, "PBEsol": 0.17, "RPBE": 0.07}, "barrier_of_the_host's_own_atom_eV": {"r²SCAN": 1.42, "PBEsol": 1.6, "RPBE": 1.46}, "vacancy's_formation_energy_with_no_guest_eV": {"PBEsol": 1.51, "RPBE": 1.26}, "in_r²SCAN": {"with_no_vacancy": {"distance_from_the_site_Å": 0.2, "neighbours": {"Si": {"count": 6, "shortest_Å": 2.4, "mean_Å": 2.55}, "W": {"count": 4, "shortest_Å": 2.69, "mean_Å": 2.95}}, "charge_e": 0.84, "volume_Å³": 3.0, "moment_μB": 0.0}, "at_the_start": {"neighbours": {"Si": {"count": 5, "shortest_Å": 2.65, "mean_Å": 2.69}, "W": {"count": 2, "shortest_Å": 3.05, "mean_Å": 3.1}}, "charge_e": 0.87, "volume_Å³": 3.8, "moment_μB": 0.0, "atoms_near": "Si -0.90 -2.36 0.79; Si -2.54 0.64 -0.48; Si -0.47 0.20 2.62; Si 0.66 0.49 -2.54; Si -0.98 2.56 0.52; Si 2.76 0.59 1.03; W 1.08 2.22 1.78; W -2.64 -0.59 1.64; W -1.82 -0.03 -2.83; W -2.57 -1.92 -1.17; Si 0.88 -2.52 2.39"}}}, {"hop": 4, "cell": 3, "between_sites_of": "W", "substitution_energy_eV": {"r²SCAN": 1.06, "PBEsol": 1.14, "RPBE": 0.97}, "activation_over_the_host's_own_atom_eV": {"r²SCAN": -2.77, "PBEsol": -2.6, "RPBE": -2.52}, "barrier_of_the_host's_own_atom_eV": {"r²SCAN": 2.56, "PBEsol": 2.48, "RPBE": 2.4}, "vacancy's_formation_energy_with_no_guest_eV": {"r²SCAN": 1.39, "PBEsol": 1.53, "RPBE": 1.28}, "in_r²SCAN": {"with_no_vacancy": {"distance_from_the_site_Å": 0.3, "neighbours": {"Si": {"count": 7, "shortest_Å": 2.38, "mean_Å": 2.54}, "W": {"count": 3, "shortest_Å": 2.97, "mean_Å": 3.04}}, "charge_e": 0.84, "volume_Å³": 2.9, "moment_μB": 0.0}, "at_the_start": {"neighbours": {"Si": {"count": 7, "shortest_Å": 2.36, "mean_Å": 2.57}, "W": {"count": 2, "shortest_Å": 2.95, "mean_Å": 3.07}}, "charge_e": 0.85, "volume_Å³": 3.1, "moment_μB": 0.0}, "at_the_top": {"neighbours": {"Si": {"count": 6, "shortest_Å": 2.26, "mean_Å": 2.55}, "W": {"count": 2, "shortest_Å": 2.81, "mean_Å": 2.98}}, "charge_e": 0.84, "volume_Å³": 3.2, "moment_μB": 0.0, "atoms_near": "Si 1.20 -0.64 1.81; Si -0.88 1.48 -1.67; Si -1.74 -0.81 -1.49; Si 1.67 0.28 -2.13; Si -2.32 -1.25 0.74; Si 1.49 1.61 1.64; W 1.36 2.35 -0.73; Si -0.97 -0.76 2.89; W 3.14 -0.16 -0.04; Si 2.00 -2.43 0.18; Si -0.90 3.43 -0.12"}, "moving_most_across_the_top": "the guest", "at_the_end": {"neighbours": {"Si": {"count": 9, "shortest_Å": 2.51, "mean_Å": 2.65}, "W": {"count": 2, "shortest_Å": 3.01, "mean_Å": 3.04}}, "charge_e": 0.86, "volume_Å³": 3.1, "moment_μB": 0.0}, "jump_Å": 2.87, "neighbours_left_behind": 6, "other_atoms_that_moved_over_1_Å": ["Si 1.2"], "band": [[0.0, 0.0], [0.1, 0.09], [0.1, 0.16], [0.2, 0.18], [0.8, 0.31], [1.3], [1.7, 0.31], [2.2, 0.14], [2.5, -0.04], [2.8, -0.11], [2.9, -0.15]], "moved_with_spin": false, "rise_in_the_cell's_pressure_from_start_to_top_GPa": 0.19, "estimated_change_at_a_relaxed_volume_eV": {"barrier": 0.0}}}], "run_times": ["r²SCAN relaxations and elastic bands in our DFT code, for a hop into a vacancy, 4 runs (107 atoms): 31 to 55 s each on one H200.", "searches for lower electronic states, and single points in r²SCAN, PBEsol and RPBE, in our DFT code, 6 runs (107 to 108 atoms): 21 to 77 s each on one H200.", "a search for paths on the learned potential PET-MAD-S 1.6, 4 runs (107 atoms): 520 to 631 s each on 4 vCPUs (Intel Xeon).", "r²SCAN relaxations and elastic bands in our DFT code, for a hop into a vacancy, 4 runs (107 atoms): 28 to 40 s each on one H100.", "searches for lower electronic states, and single points in r²SCAN, PBEsol and RPBE, in our DFT code, 9 runs (107 to 108 atoms): 24 to 63 s each on one H100.", "r²SCAN relaxations in our DFT code, of a guest on the host's site, 4 runs (108 atoms): 103 to 156 s each on 8 vCPUs (AMD EPYC 9755, Intel Xeon).", "r²SCAN relaxation of an element's crystal in our DFT code, 2 runs (1 atoms): 8 to 9 s each on 8 vCPUs (AMD EPYC).", "PBEsol relaxation of an element's crystal in our DFT code, 2 runs (1 atoms): 7 s each on 8 vCPUs (AMD EPYC).", "RPBE relaxation of an element's crystal in our DFT code, 2 runs (1 atoms): 6 to 8 s each on 8 vCPUs (AMD EPYC)."]}